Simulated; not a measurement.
{"formula": "Y2Co2Al", "space_group": "Cmmm", "property": "magnetic ground state among collinear orders", "method": {"name": "r²SCAN", "program": "dft", "known_error": "On metals of V to Ni other than oxides and halides in our tests, it told rightly whether a magnet has a net moment or is an antiferromagnet in 82 of 96, made strong magnets' net moments 14% too large on average, and gave moments to 13 of 22 that have no magnetic order. Its competing phases and elements may have used any of our builds. Put on one zero, their energies agreed within 0.13 meV per atom in nine of ten, but about one magnetic run in fifty ended in another state."}, "notes": ["The moments are spins alone, and a site's is that within a sphere whose radius is about 0.4 of its atom's shortest bond.", "r²SCAN puts the magnetic metals Cr, Fe and Co too low in energy beside many of their compounds, so one that has been made can seem unstable, most of all where that element is among its competing phases.", "Plain r²SCAN's moments in the antiferromagnetic metals that we tested were about right where the measured ones are large, but 1 to 2 μB too high where those are about 2 μB or less. Plain r²SCAN also gives moments, small or large, to many metals that have no magnetic order."], "caution": "Some of these results are doubtful; see the notes after them.", "values": {"magnetic_order": "antiferromagnetic", "kind_of_order_is_decided_in_this_method": true, "net_moment_μB_per_formula_unit": 0.0, "site_moments_μB": {"Co": [1.51, -1.51]}, "list_of_orders": [{"order": "the ground state's order (spins opposed in none of the Co–Co pairs at 2.23 Å, all at 3.93 Å, all at 5.44 Å and none at 5.49 Å)", "energy_meV_per_magnetic_atom": -28}, {"order": "spins opposed in none of the Co–Co pairs at 2.23 Å, all at 3.93 Å, all at 5.44 Å and all at 5.49 Å", "energy_meV_per_magnetic_atom": -3.7}, {"order": "parallel spins", "energy_meV_per_magnetic_atom": 0}, {"order": "spins opposed in none of the Co–Co pairs at 2.23 Å, none at 3.93 Å, none at 5.44 Å and all at 5.49 Å", "energy_meV_per_magnetic_atom": 26}, {"order": "spins opposed in all of the Co–Co pairs at 2.23 Å, none at 3.93 Å, none at 5.44 Å and none at 5.49 Å (0.9 μB on Co)", "energy_meV_per_magnetic_atom": 192}]}, "structure": {"cell": {"a": 3.757, "b": 13.361, "c": 3.965}, "sites": [["Y", "4i", 0, 0.1313, 0], ["Co", "4j", 0, 0.2944, 0.5], ["Al", "2c", 0.5, 0, 0.5]], "relaxed_in": "r²SCAN", "starting_structure": "a calculated one from the Alexandria database"}, "ground_state": {"method": "r²SCAN", "program": "dft", "energy_above_hull_meV_per_atom": 34}, "notes_on_the_results": {"notes": ["By their coarse meshes of k-points, the list's energies can be several meV off.", "Another structure of this formula, one built by analogy with a form of Tb₂Co₂Al, in space group Immm, lies 26 meV per atom below the crystal.", "Spins are parallel out to 3.76 Å, and opposed in all of the Co–Co pairs at 3.96 Å and in all at 4.54 Å. The spins form alternating (001) layers, 4.0 Å apart.", "This is the lowest state found from 13 collinear starts. The list's distances and energies, per Co, are from rougher runs with fewer k-points, on the structure relaxed from parallel spins. With the two compared states relaxed and with the full k-points, this state lies 31 meV per Co below parallel spins. The list leaves out further states, from +147 up."]}}